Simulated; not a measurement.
{"formula": "Sc3Ni2RuGa3", "space_group": "P-62m", "property": "electric field gradients and quadrupole couplings", "method": {"name": "r²SCAN", "program": "our DFT code", "known_error": "In our tests on 74 crystals, 83 quadrupole couplings of various elements lay typically 10% from the measured ones, and within 25% four times in five, though small ones can be far off."}, "notes": ["The gradients are for atoms at rest. Vzz is the tensor's principal value of largest size. A coupling is the size of eQVzz/h, for the isotope's tabulated quadrupole moment Q (Stone, IAEA, INDC(NDS)-0833, 2021).", "The gradient at Ni is less sure than the known error says. In our repeats of gradients over 0.3 × 10²¹ V/m² that passed our other checks, our DFT code's and VASP's sizes differed by over a quarter at 17 of 48 sites of Ni and 12 of 44 of Ir, against 4% of all others."], "caution": "Some of these results are doubtful; see the notes after them.", "structure": {"cell": {"a": 7.108, "c": 3.236}, "sites": [["Sc", "3f", 0.3903, 0, 0], ["Ni", "2d", "1/3", "2/3", 0.5], ["Ru", "1a", 0, 0, 0], ["Ga", "3g", 0.715, 0, 0.5]], "relaxed_in": "r²SCAN", "starting_structure": "a calculated one from the Open Quantum Materials Database"}, "values": {"sites": {"Sc": {"Vzz_1e21_V_per_m2": -0.38, "asymmetry": 0.61, "isotope": "45Sc", "quadrupole_coupling_size_MHz": 2.04, "highest_NQR_line_MHz": 0.42}, "Ni": {"Vzz_1e21_V_per_m2": 7.2, "asymmetry": 0.0, "isotope": "61Ni", "quadrupole_coupling_size_MHz": 28.2, "highest_NQR_line_MHz": 14.1}, "Ru": {"Vzz_1e21_V_per_m2": 7.23, "asymmetry": 0.0, "isotope": "101Ru", "quadrupole_coupling_size_MHz": 80.5, "highest_NQR_line_MHz": 24.1}, "Ga": {"Vzz_1e21_V_per_m2": 6.5, "asymmetry": 0.14, "Vzz_axis": "along c", "isotope": "69Ga", "quadrupole_coupling_size_MHz": 26.9, "highest_NQR_line_MHz": 13.5}}}, "ground_state": {"method": "r²SCAN", "program": "our DFT code", "energy_above_hull_meV_per_atom": 27, "magnetic_order": "none"}, "notes_on_the_results": {"notes": ["By Löwdin's projections, Ga's p orbital along the axis of Vzz holds 0.74 electrons, and the two across it 0.92 each on average. These counts move charge from anions to cations, so they compare only between sites with like neighbours, and to about 0.03 electron. In our tests an imbalance of under 0.2 electron followed the gradient poorly.", "At Sc, Ni and Ru, a coarser mesh of k-points may change the gradient by up to a quarter, or by 0.04 × 10²¹ V/m² where it is small."]}, "run_times": {"this_property": ["Our DFT code, r²SCAN single point with electric field gradients (9 atoms, 3,600 k-points): 23 s on 16 vCPUs (AMD EPYC).", "Our DFT code, r²SCAN single point with electric field gradients (9 atoms, 1,620 k-points): 46 s on 4 vCPUs (AMD EPYC).", "Our DFT code, r²SCAN single point (9 atoms, 735 k-points): 32 s on 4 vCPUs (AMD EPYC).", "Together these used 11 vCPU-minutes."]}}